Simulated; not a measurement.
{"subject": "Diffusion of one Mn adatom on Cu(111) under 1.5% of biaxial tension", "series": ["Adatoms on Cu(111) under 1.5% of biaxial tension, in which the adatom changes", "Mn adatoms on Cu(111), under strain, in which the biaxial strain changes"], "substrate": "The cell has Cu₆₄ and one adatom, in 10.22 × 10.22 Å at 60°, and is 21.7 Å high. It was cut from the fcc crystal (a = 3.561 Å in r²SCAN+rVV10), with close-packed rows along x, and its lowest 32 atoms are held. The clean slab was relaxed in each semilocal method, also from one random shake, which found nothing lower by over 0.02 eV. No other reconstruction was tried, whatever the real face does.", "method": {"r²SCAN+rVV10": "Plane-wave PAW in the DFT code, with a cutoff of 510 eV (the middle of a smooth one), 3 × 3 k-points centred on Γ, Gaussian smearing of 0.15 eV extrapolated to zero, and a dipole correction. Spin is collinear, with a free moment. Each site and saddle is converged to 0.03 eV/Å on DFT's own forces, and each saddle's DFT curvature along its path is negative or nearly zero, unless a doubt says otherwise. Forces had an SCF tolerance of 1e-6 eV an atom, which is looser than the default. Each energy had the default, and the program's search for lower electronic states.", "PBEsol": "Converged in the same way at its own lattice constant (+0.1%), with a cutoff of 420 eV. Its points began at r²SCAN+rVV10's, and it had no search of its own for other sites or paths.", "RPBE": "Converged in the same way at its own lattice constant (+3.2%), with a cutoff of 420 eV. Its points began at r²SCAN+rVV10's, and it had no search of its own for other sites or paths.", "search": "The learned potential PET-OMat-S v1.0.0, corrected to this case's 9 r²SCAN+rVV10 points, proposed the structures. From 6 unlike places it found 2 sites and traced 1 path between sites, and 4 exchanges with one surface atom, of which DFT followed the lowest if it came within about 0.6 eV of the hops. Every energy here is DFT's, but which sites a saddle joins, and the stability of each point in other directions, rest on that corrected potential. An exchange that DFT didn't follow can still end far below the adatom's lowest site.", "left_out": "The energies have no zero-point or thermal part, and no spin–orbit coupling. The cell is neutral, and the surface has no defects but those named."}, "known_errors": ["No measurement on a strained, capped, alloyed or partly covered metal was compared. Against 87 measured barriers on flat faces, mostly of metals, r²SCAN+rVV10's median error is 26% (0.08 eV), more often too high than too low, which misses our mark of 20%. Between cases that share an adatom or a substrate and differ by over 0.1 eV, it has the right order in 169 of 186 pairs, with a mean error of 47% of the mean difference. The measurements have errors too, and those of different laboratories sometimes differ severalfold. On the 67 that all three have, the median errors are 25% in r²SCAN+rVV10, 26% in PBEsol and 19% in RPBE.", "Against 26 measured adsorption energies of metal atoms, nearly all on metals, r²SCAN+rVV10's median error is 26% (0.53 eV; always guessing the measured median gives 15%), and it binds too strongly in 21. That misses our mark of 10%.", "A harder search from other starts, begun on another potential, was made for 24 random cases of this sort. It changed none of 31 barriers by over 0.03 eV, and 2 more had a value in only one of the searches. Rearranged structures are only met by chance, and it met one over 0.1 eV below the usual search's lowest in 1 of those cases. In one its lowest site was 1.6 eV (20%) higher.", "In 15 random cases on flat metals, two more layers with a finer k-mesh and more vacuum changed barriers by a mean of 0.01 eV (2% of their mean size) and at most 0.03 eV, and adsorption energies by a mean of 0.04 eV (1% or less of their mean size) and at most 0.14 eV. In 1 case the larger cell gave no barrier. In one more the two cells' lowest sites were unlike structures, 2.8 eV apart.", "In 11 random cases on flat metals, a wider cell changed barriers by a mean of 0.01 eV (3% of their mean size) and at most 0.07 eV, and adsorption energies by a mean of 0.04 eV (1% of their mean size) and at most 0.11 eV. In one more the two cells' lowest sites were unlike structures, 1.1 eV apart."], "meanings": "An adsorption energy is from the clean slab and the free atom, and is negative where the atom binds. A barrier for hopping is the highest saddle on the lowest route that was found from the adatom's lowest site to a copy of it, less that site's energy. A structure counts as rearranged, and not as a site, if an atom of the slab has left its place, or if the adatom lies over 2 Å below where it would touch the slab from above (by covalent radii).", "energies_eV": {"barrier for hopping, in the easiest direction": {"r²SCAN+rVV10": 0.03, "PBEsol": 0.032, "RPBE": 0.029}, "adsorption energy": {"r²SCAN+rVV10": -2.741, "PBEsol": -2.892, "RPBE": -2.05}}, "agreement_between_methods": ["The barrier for hopping spans 0.003 eV among these 3 methods, or 10% of their mean size.", "The adsorption energy spans 0.842 eV among these 3 methods, or 33% of their mean size.", "They agree on the sign of each energy that more than one of them gives."], "rates_per_second": {"about": "At 25, 100, 250 and 400 °C, for crossing one copy of that saddle from the site that its barrier counts from, by transition-state theory with no tunnelling or recrossing. Every method takes r²SCAN+rVV10's prefactors, which treat the adatom alone, on a held slab, as a quantum harmonic oscillator. The prefactors haven't been checked against measurements, and an error of 0.1 eV in a barrier changes a rate 49-fold at 25 °C and 5.6-fold at 400 °C.", "hopping, in the easiest direction": {"prefactor": "1.6e12, 1.6e12, 1.6e12, 1.6e12 (from vibrations of 2.2, 2.3 and 5.4 THz at the site, and 3.1 and 5.5 THz across the saddle)", "note": "The barrier is under 3 kT from 25 °C in r²SCAN+rVV10, PBEsol and RPBE. The motion is then no longer by separate hops, and the rate is only a scale.", "r²SCAN+rVV10": "5.0e11, 6.3e11, 8.2e11, 9.5e11", "PBEsol": "4.6e11, 5.9e11, 7.8e11, 9.2e11", "RPBE": "5.2e11, 6.5e11, 8.4e11, 9.7e11", "fastest_over_slowest": "1.1, 1.1, 1.1, 1.1"}}, "routes_in_r²SCAN+rVV10": {"barrier for hopping, in the easiest direction": "Routes of this height span the whole plane. On the corrected potential one of them has 2 moves, of 1.5 and 1.5 Å, and advances by (1.3, -2.2) Å."}, "sites_and_saddles_in_r²SCAN+rVV10": {"lowest site": {"place": "an fcc hollow (above no atom of the second layer)", "nearest_neighbours_A": "2 Cu at 2.47, 1 Cu at 2.49", "height_over_the_clean_slab's_outermost_atom_A": 1.94, "most_displaced_atom_of_the_slab": "Cu, by 0.04 Å", "adatom's_Bader_charge_e": 0.57, "adatom's_Hirshfeld_moment_muB": 4.87, "cell's_moment_muB": 5.12, "change_in_the_work_function_eV": -0.77, "atoms_around_the_adatom_A": "Mn 0.00 0.00 0.00; Cu -1.28 -0.77 -1.96; Cu 0.03 1.50 -1.96; Cu 1.33 -0.76 -1.96; Cu -2.51 1.46 -1.91; Cu 0.03 -2.95 -1.91; Cu 2.57 1.46 -1.91"}, "saddle of the hop": {"energy_over_the_lowest_site_eV": 0.03, "place": "a bridge", "nearest_neighbours_A": "2 Cu at 2.41, 1 Cu at 2.85, 1 Cu at 2.86", "height_over_the_clean_slab's_outermost_atom_A": 1.93, "most_displaced_atom_of_the_slab": "Cu, by 0.10 Å", "adatom's_Bader_charge_e": 0.57, "adatom's_Hirshfeld_moment_muB": 4.87, "cell's_moment_muB": 5.11, "change_in_the_work_function_eV": -0.77, "adatom's_rough_share_of_the_motion_along_the_path": 0.99, "atoms_around_the_adatom_A": "Mn 0.00 0.00 0.00; Cu 0.68 1.17 -1.99; Cu -0.67 -1.18 -1.99; Cu -1.87 1.08 -1.86; Cu 1.87 -1.08 -1.87; Cu -0.63 3.32 -1.92; Cu -3.20 -1.11 -1.92; Cu 3.20 1.10 -1.91; Cu 0.64 -3.33 -1.91; Cu -0.63 0.36 -3.96"}, "other site 1": {"energy_over_the_lowest_site_eV": 0.003, "place": "an hcp hollow (above an atom of the second layer)", "nearest_neighbours_A": "3 Cu at 2.47", "height_over_the_clean_slab's_outermost_atom_A": 1.93, "most_displaced_atom_of_the_slab": "Cu, by 0.05 Å", "adatom's_Bader_charge_e": 0.57, "adatom's_Hirshfeld_moment_muB": 4.87, "cell's_moment_muB": 5.12, "change_in_the_work_function_eV": -0.77, "atoms_around_the_adatom_A": "Mn 0.00 0.00 0.00; Cu -1.30 0.76 -1.96; Cu 0.01 -1.51 -1.95; Cu 1.32 0.75 -1.95; Cu -2.53 -1.47 -1.91; Cu 0.01 2.93 -1.91; Cu 2.55 -1.47 -1.91; Cu 0.01 0.00 -3.97"}}, "clean_surface": {"work_function_eV": {"r²SCAN+rVV10": 4.88, "PBEsol": 4.89, "RPBE": 4.53}, "top_layer's_d_band_centre_from_the_Fermi_level_eV": {"r²SCAN+rVV10": {"Cu": -2.57}}}, "free_atom": {"moment_muB": {"r²SCAN+rVV10": 5.0, "PBEsol": 5.0, "RPBE": 5.0}}, "run_times": ["r²SCAN+rVV10 relaxation of a bulk metal in the DFT code (1 atoms): 8 s on 8 vCPUs (AMD EPYC).", "r²SCAN+rVV10 relaxation of a clean slab (64 atoms): 277 s on 16 vCPUs (AMD EPYC).", "search for sites and paths on the learned potential PET-OMat-S v1.0.0 (65 atoms): 120 s on 8 vCPUs (AMD EPYC).", "r²SCAN+rVV10 single points that steer the search in the DFT code, 3 runs (65 atoms): 79 to 285 s each on 16 vCPUs (AMD EPYC, Intel Xeon).", "search for sites and paths on the learned potential PET-OMat-S v1.0.0, corrected to the DFT points so far, 2 runs (65 atoms): 94 to 136 s each on 8 vCPUs (AMD EPYC, Intel Xeon).", "r²SCAN+rVV10 points that settle a minimum, and its search for lower states, in the DFT code, 2 runs (65 atoms): 380 to 401 s each on 16 vCPUs (AMD EPYC, Intel Xeon).", "r²SCAN+rVV10 points that settle a saddle, and its search for lower states, in the DFT code (65 atoms): 608 s on 16 vCPUs (Intel Xeon).", "r²SCAN+rVV10 single point of a clean slab, with the search for lower states, in the DFT code (64 atoms): 477 s on 16 vCPUs (Intel Xeon).", "r²SCAN+rVV10 states of a free atom in the DFT code (1 atoms): 39 s on 8 vCPUs (AMD EPYC).", "r²SCAN+rVV10 single points for the adatom's vibrations in the DFT code, 2 runs (65 atoms): 881 to 1,499 s each on 16 vCPUs (Intel Xeon).", "PBEsol relaxation of a bulk metal in the DFT code (1 atoms): 7 s on 8 vCPUs (AMD EPYC).", "PBEsol relaxation of a clean slab, 2 runs (64 atoms): 25 to 278 s each on 16 vCPUs (AMD EPYC).", "PBEsol single point of a clean slab, with the search for lower states, in the DFT code (64 atoms): 299 s on 16 vCPUs (AMD EPYC).", "PBEsol states of a free atom in the DFT code (1 atoms): 10 s on 8 vCPUs (AMD EPYC).", "PBEsol points that settle a minimum, and its search for lower states, in the DFT code, 2 runs (65 atoms): 251 to 597 s each on 16 vCPUs (Intel Xeon).", "PBEsol points that settle a saddle, and its search for lower states, in the DFT code (65 atoms): 308 s on 16 vCPUs (Intel Xeon).", "RPBE relaxation of a bulk metal in the DFT code (1 atoms): 6 s on 8 vCPUs (AMD EPYC).", "RPBE relaxation of a clean slab, 2 runs (64 atoms): 23 to 258 s each on 16 vCPUs (AMD EPYC).", "RPBE single point of a clean slab, with the search for lower states, in the DFT code (64 atoms): 257 s on 16 vCPUs (AMD EPYC).", "RPBE states of a free atom in the DFT code (1 atoms): 13 s on 8 vCPUs (AMD EPYC).", "RPBE points that settle a minimum, and its search for lower states, in the DFT code, 2 runs (65 atoms): 348 to 607 s each on 16 vCPUs (Intel Xeon).", "RPBE points that settle a saddle, and its search for lower states, in the DFT code (65 atoms): 273 s on 16 vCPUs (AMD EPYC)."]}